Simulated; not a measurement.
{"formula": "La2Pd2Sn", "space_group": "Immm", "property": "electric field gradients and quadrupole couplings", "method": {"name": "r²SCAN", "program": "our DFT code", "known_error": "In our tests on 74 crystals, 83 quadrupole couplings of various elements lay typically 10% from the measured ones, and within 25% four times in five, though small ones can be far off."}, "notes": ["The gradients are for atoms at rest. Vzz is the tensor's principal value of largest size. A coupling is the size of eQVzz/h, for the isotope's tabulated quadrupole moment Q (Stone, IAEA, INDC(NDS)-0833, 2021).", "Spin–orbit coupling is left out, which can move the gradients at and beside Sn. In our tests it moved some heavy elements' by next to nothing, and Bi's in Bi₂Se₃ by over half.", "The gradient at Pd is what is left of large parts that cancel. In our repeats of gradients over 0.3 × 10²¹ V/m² that passed our other checks, our DFT code's and VASP's sizes differed by over a quarter at 3 of 36 sites of Pd and 12 of 55 of Pt."], "caution": "Some of these results are doubtful; see the notes after them.", "values": {"sites": {"La": {"Vzz_1e21_V_per_m2": -6.56, "asymmetry": 0.82, "Vzz_axis": "along a", "isotope": "139La", "quadrupole_coupling_size_MHz": 32.7, "highest_NQR_line_MHz": 6.5}, "Pd": {"Vzz_1e21_V_per_m2": 18.6, "asymmetry": 0.09, "isotope": "105Pd", "quadrupole_coupling_size_MHz": 296, "highest_NQR_line_MHz": 88.8}, "Sn": {"Vzz_1e21_V_per_m2": -7.04, "asymmetry": 0.76}}}, "structure": {"cell": {"a": 4.738, "b": 6.019, "c": 8.574}, "sites": [["La", "4i", 0, 0, 0.2959], ["Pd", "4g", 0, 0.2728, 0], ["Sn", "2b", 0, 0.5, 0.5]], "relaxed_in": "r²SCAN", "starting_structure": "a calculated one from the Alexandria database"}, "ground_state": {"method": "r²SCAN", "program": "our DFT code", "energy_above_hull_meV_per_atom": 0, "magnetic_order": "none"}, "notes_on_the_results": {"notes": ["At Pd and Sn, a coarser mesh of k-points may change the gradient by up to a quarter, or by 0.04 × 10²¹ V/m² where it is small.", "Where the asymmetry is near 1, Vzz's sign and axis say little."]}, "run_times": {"this_property": ["Our DFT code, r²SCAN single point with electric field gradients (5 atoms, 3,200 k-points): 11 s on 16 vCPUs (AMD EPYC).", "Our DFT code, r²SCAN single point with electric field gradients (5 atoms, 1,600 k-points): 25 s on 4 vCPUs (AMD EPYC).", "Together these used 4.6 vCPU-minutes."]}}